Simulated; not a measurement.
{"formula": "Sc5Ru4Zn", "space_group": "P4/mmm", "property": "orbital make-up of the electronic states", "method": {"name": "r²SCAN, with Löwdin's projections of the states", "program": "our DFT code", "known_error": "In our tests on 61 crystals, our DFT code and VASP agreed within 0.05 eV on a centre and 1 point on a share nine times in ten, but another choice of orbitals often changes a share by 10 to 60% of itself, and typically moves a centre by 0.1 eV, or by 0.3 for an early metal's d and 0.7 for a metal's p."}, "notes": ["Our DFT code projects the states on free atoms' orbitals, made orthogonal by Löwdin's method, and our own script averages over energy, so counts and shares are approximate.", "A shell's centre is the mean energy of the middle 80% of its filled states, over all its element's atoms, and its marks are the means around their 10% and 90% points. Its count includes its share of the bonds, so a formally empty shell has one too.", "In our tests against measurement (in arXiv:1505.05245 and arXiv:2007.11150), r²SCAN put the d states of Zn and Cd 1.6 to 3.2 eV too high.", "Energies are from the Fermi level, and states are counted down to −12 eV, or −17 for Sc 3d and Zn 3d. A shell may have gaps between its marks, so its centre is a mean and needn't be a level. Weight in a distant band can pull a mark far out, and the centre too.", "Densities of states are of both spins, and are converged to about 5%, except beside narrow peaks and in dips. Those at the Fermi level are averaged over about 0.1 eV, so beside a steep edge they take in its tail.", "The rest of the states lies in shells that aren't named, such as most elements' outer s, or in no orbital, as between the atoms. Most metals' empty p shells aren't projected on, so their neighbours' counts and shares take in part of that weight.", "The d shell of Sc is wide enough to take in part of the neighbours' states, so its weight in the filled states and at the Fermi level can be too high."], "structure": {"cell": {"a": 3.224, "c": 16.14}, "sites": [["Sc", "1a", 0, 0, 0], ["Sc", "2g", 0, 0, 0.1952], ["Sc", "2g", 0, 0, 0.3878], ["Ru", "2h", 0.5, 0.5, 0.0992], ["Ru", "2h", 0.5, 0.5, 0.2986], ["Zn", "1d", 0.5, 0.5, 0.5]], "relaxed_in": "r²SCAN", "starting_structure": "a calculated one from the Open Quantum Materials Database"}, "values": {"filled_shells": {"Sc 3d": {"electrons_per_atom": 1.9, "centre_eV": -1.82, "lower_mark_eV": -3.3, "upper_mark_eV": -0.4}, "Ru 4d": {"electrons_per_atom": 7.6, "centre_eV": -1.77, "lower_mark_eV": -3.0, "upper_mark_eV": -0.6}, "Zn 3d": {"electrons_per_atom": 9.9, "centre_eV": -7.25, "lower_mark_eV": -7.4, "upper_mark_eV": -7.1}}, "states_at_the_fermi_level_per_eV_per_atom": 0.61, "mean_states_per_eV_per_atom_in_ranges_from_the_fermi_level": {"−1.5 to 0 eV": 1.21, "−0.3 to 0 eV": 0.72, "0 to 0.3 eV": 0.6, "0 to 1.5 eV": 0.36}, "shares_at_the_fermi_level_percent": {"Sc 3d": 42, "Ru 4d": 28, "the rest": 30}, "states_at_the_fermi_level_per_eV_per_atom_of_its_element": {"Sc 3d": 0.51, "Ru 4d": 0.42, "Zn 3d": 0.015}}, "ground_state": {"method": "r²SCAN", "program": "our DFT code", "energy_above_hull_meV_per_atom": 18, "magnetic_order": "none"}, "notes_on_the_results": {"notes": ["Within 1.5 eV of the Fermi level the density of states, per eV and atom and averaged over about 0.1 eV, is highest (1.66) at −1.00 eV. Within 1.5 eV of the Fermi level it is lowest (0.24) at +1.05 eV."]}, "run_times": {"this_property": ["Our DFT code, r²SCAN single point with density of states (10 atoms, 363 k-points, 1,600-point k-mesh for the density of states): 17 s on 16 vCPUs (AMD EPYC)."]}}